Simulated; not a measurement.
{"formula": "TlScGa2Br6", "space_group": "R3", "property": "effective masses", "method": {"name": "r²SCAN+rVV10 without spin–orbit coupling or phonons, as the bare bands' conductivity masses, averaged over each edge's carriers at 300 K", "program": "The DFT code and BoltzTraP2 26.3.1", "known_error": "In our tests against HSE06 with spin–orbit coupling, r²SCAN's mean masses were 8% off for the electrons of 12 semiconductors and 13% off for the holes of nine, which were mostly too light."}, "notes": ["A carrier's mass is the harmonic mean over directions.", "The distance to the next band is the least at one k-point, among the states within 0.1 eV of the edge.", "Spin–orbit coupling on its heavy atoms can change the masses markedly.", "Coordinates of k are in the reciprocal axes of the conventional cell.", "The remaining notes are on the crystal's structure and ground state.", "The gap of a halide in r²SCAN+rVV10 is typically 25 to 35% too narrow, by our tests."], "values": {"electron_mass_mₑ": 2.9, "electron_masses_by_direction_mₑ": {"in the ab plane": 4.5, "along c": 1.6}, "electron_density_of_states_mass_mₑ": 5.4, "effective_density_of_conduction_states_at_300_K_per_cm3": 3.1e+20, "conduction_bottom_at": "zone-boundary point k = (0.5, 0, 0.5)", "distance_to_the_next_conduction_band_eV": 0.02, "hole_mass_mₑ": 1.0, "hole_masses_by_direction_mₑ": {"in the ab plane": 0.84, "along c": 1.6}, "hole_density_of_states_mass_mₑ": 1.0, "effective_density_of_valence_states_at_300_K_per_cm3": 2.5e+19, "valence_top_at": "Γ", "distance_to_the_next_valence_band_eV": 0.7}, "structure": {"cell": {"a": 7.601, "c": 19.821}, "sites": [["Tl", "3a", 0, 0, 0], ["Sc", "3a", 0, 0, 0.489], ["Ga", "3a", 0, 0, 0.2929], ["Ga", "3a", 0, 0, 0.8095], ["Br", "9b", 0.0201, 0.7309, 0.4056], ["Br", "9b", 0.0157, 0.2957, 0.5621]], "relaxed_in": "r²SCAN+rVV10", "starting_structure": "a calculated one from the Alexandria database"}, "ground_state": {"method": "r²SCAN+rVV10", "program": "dft", "energy_above_hull_meV_per_atom": 122, "magnetic_order": "none"}, "run_times": {"this_property": ["r²SCAN+rVV10 single point with band energies (10 atoms, 3×3×3 k-mesh, bands at 35 k-points): 29 s on 4 vCPUs (Intel Xeon).", "r²SCAN+rVV10 single point with band energies, 4 runs (10 atoms, 3×3×3 k-mesh): from 8 s (bands at 174 k-points) to 60 s (bands at 320 k-points) on 16 vCPUs, summing to 2.0 min.", "BoltzTraP2, band interpolation and Boltzmann transport (10 atoms, 4 bands, 422 irreducible k-points): 6 s on 4 vCPUs (AMD EPYC).", "Together these used 34 vCPU-minutes."]}}